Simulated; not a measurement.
{"formula": "Tb3Pt2Ga9", "space_group": "Immm", "property": "electric field gradients and quadrupole couplings", "method": {"name": "r²SCAN", "program": "our DFT code", "known_error": "These runs use's own PAW data, which differ from the ground state's."}, "notes": ["The gradients are for atoms at rest. Vzz is the tensor's principal value of largest size. A coupling is the size of eQVzz/h, for the isotope's tabulated quadrupole moment Q (Stone, IAEA, INDC(NDS)-0833, 2021). A site's number counts its element's sites in the structure's order.", "Spin–orbit coupling is left out, which can move the gradients at and beside Pt. In our tests it moved some heavy elements' by next to nothing, and Bi's in Bi₂Se₃ by over half.", "We haven't compared a gradient at Pt with measurement, so the known error doesn't cover it.", "In our tests on five metals of lanthanides with 4f in the core, each relaxed in both codes, our DFT code's and VASP's gradients at atoms other than the lanthanide and Pt differed by up to a quarter, and small ones and their asymmetries by more.", "Any hyperfine field from the 4f moments of Tb is left out.", "The remaining notes are on the crystal's structure and ground state.", "Tb is calculated as trivalent, with its 4f electrons held in the core, so their moment and levels are left out. Its PAW file is pslibrary's, regenerated with an added f projector that was set by agreement with VASP.", "The ground state's values with spin–orbit coupling are our DFT code's without it, plus the changes that VASP finds in r²SCAN, since our DFT code can't add it with our PAW files that hold 4f electrons in the core."], "caution": "Some of these results are doubtful; see the notes after them.", "values": {"sites": {"Tb1": {"Vzz_1e21_V_per_m2": null}, "Tb2": {"Vzz_1e21_V_per_m2": null}, "Pt": {"Vzz_1e21_V_per_m2": -1.02, "asymmetry": 0.43, "Vzz_axis": "along c"}, "Ga1": {"Vzz_1e21_V_per_m2": -7.58, "asymmetry": 0.64, "isotope": "69Ga", "quadrupole_coupling_size_MHz": 31.3, "highest_NQR_line_MHz": 16.7}, "Ga2": {"Vzz_1e21_V_per_m2": 4.67, "asymmetry": 0.2, "isotope": "69Ga", "quadrupole_coupling_size_MHz": 19.3, "highest_NQR_line_MHz": 9.71}, "Ga3": {"Vzz_1e21_V_per_m2": -4.26, "asymmetry": 0.63, "isotope": "69Ga", "quadrupole_coupling_size_MHz": 17.6, "highest_NQR_line_MHz": 9.39}}}, "structure": {"cell": {"a": 4.188, "b": 9.971, "c": 12.257}, "sites": [["Tb", "2a", 0, 0, 0], ["Tb", "4i", 0, 0, 0.3232], ["Pt", "4h", 0, 0.2279, 0.5], ["Ga", "2d", 0.5, 0, 0.5], ["Ga", "8l", 0, 0.2791, 0.1293], ["Ga", "8l", 0, 0.3747, 0.3314]], "relaxed_in": "r²SCAN", "starting_structure": "a calculated one from the Materials Project"}, "ground_state": {"method": "r²SCAN", "program": "our DFT code", "energy_above_hull_meV_per_atom": 11, "magnetic_order_without_4f_moments": "none"}, "notes_on_the_results": {"notes": ["In 10²¹ V/m², Vzz comes out as −1.52 (asymmetry 0.18) at Tb1 and −7.95 (asymmetry 0.78) at Tb2. That isn't given as a value, since the 4f electrons are frozen as a round shell, which leaves out their own gradient.", "At Pt, a coarser mesh of k-points changes the gradient by 9%.", "By Löwdin's projections in our DFT code, Pt's d orbitals hold 8.97 electrons, and dxy + dx²−y² − (dxz + dyz)/2 − dz² is +0.08, with z along the axis of Vzz. These counts move charge from anions to cations, so they compare only between sites with like neighbours, and to about 0.03 electron. A positive imbalance makes Vzz more positive, but uneven p orbitals, which aren't counted, often outweigh it.", "The gradient at Pt is what is left of large parts that cancel.", "At Ga1, Ga2 and Ga3, a coarser mesh of k-points may change the gradient by up to a quarter, or by 0.04 × 10²¹ V/m² where it is small."]}, "run_times": {"this_property": ["Our DFT code, r²SCAN single point with electric field gradients (14 atoms, 768 k-points): 48 s on 4 vCPUs (Intel Xeon).", "Our DFT code, r²SCAN single point with electric field gradients on a coarser k-mesh as a check (14 atoms, 375 k-points): 70 s on 4 vCPUs (Intel Xeon).", "Our DFT code, r²SCAN single point (14 atoms, 375 k-points): 20 s on 16 vCPUs (AMD EPYC).", "Together these used 13 vCPU-minutes."]}}